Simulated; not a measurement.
{"formula": "AuC3NH5Cl", "space_group": "P2_1/m", "property": "Mössbauer parameters", "of": {"nucleus": "197Au"}, "method": {"name": "r²SCAN+rVV10", "program": "dft", "known_error": "Those of linear gold(I) were 11 to 38% too small, and those of square-planar gold(III) up to 1.9 mm/s off, most of all where the measured one is near zero."}, "notes": ["Spin–orbit coupling is left out, which can move the gradients at and beside Au. In our tests it moved some heavy elements' by next to nothing, and Bi's in Bi₂Se₃ by over half.", "The line was fitted to shifts from −1.47 to +2.45 mm/s, so one outside that range may be further off.", "The remaining notes are on the crystal's structure and ground state.", "A measured crystal that otherwise matches it is reported with a distortion to a lower symmetry, which the calculated one lacks.", "In a crystal of molecules, the gap in r²SCAN+rVV10 was typically 35 to 45% narrower than by G₀W₀ in our tests.", "With spin–orbit coupling a gap in r²SCAN+rVV10 is usually too narrow, so it needn't be nearer the real one than the gap without."], "structure": {"cell": {"a": 4.286, "b": 6.142, "c": 9.934, "beta": 96.21}, "sites": [["N", "2e", 0.0395, 0.25, 0.1948], ["H", "2e", 0.0057, 0.25, 0.5311], ["H", "4f", 0.2597, 0.6053, 0.6881], ["H", "4f", 0.2767, 0.1054, 0.4426], ["Au", "2e", 0.3775, 0.25, 0.9381], ["C", "2e", 0.1288, 0.25, 0.4406], ["C", "2e", 0.166, 0.25, 0.0978], ["C", "2e", 0.8902, 0.25, 0.3156], ["Cl", "2e", 0.6204, 0.25, 0.7446]], "relaxed_in": "r²SCAN+rVV10", "starting_structure": "a measured one from the Crystallography Open Database"}, "values": {"sites": {"Au": {"isomer_shift_mm_per_s": null, "quadrupole_splitting_mm_per_s": -6.63, "Vzz_1e21_V_per_m2": -62.5, "asymmetry": 0.01, "Vzz_axis": "towards a neighbouring C"}}}, "ground_state": {"method": "r²SCAN+rVV10", "program": "dft", "energy_above_hull_meV_per_atom": 301, "magnetic_order": "none"}, "notes_on_the_results": {"notes": ["The parameters are for atoms at rest. Velocities are for the γ ray of 77.3 keV. The splitting has the sign of eQVzz, for the ground level's tabulated quadrupole moment Q of +547 mb (Stone, IAEA, INDC(NDS)-0833, 2021).", "At Au the isomer shift comes out as +3.05 mm/s.", "By Löwdin's projections in the DFT code, Au's d orbitals hold 9.53 electrons, and dxy + dx²−y² − (dxz + dyz)/2 − dz² is +0.36, with z along the axis of Vzz. These counts move charge from anions to cations, so they compare only between sites with like neighbours, and to about 0.03 electron. A positive imbalance makes Vzz more positive, but uneven p orbitals, which aren't counted, often outweigh it.", "The isomer shift is against a source in Pt, from the density at the nucleus by a straight line that is fitted to the measured shifts of 12 sites. It misses those by nearly a fifth of their range, so the shift isn't given as a value.", "The remaining notes are on the crystal's structure and ground state.", "Its volume ends 8% smaller than in the measured structure from which it began. The calculation leaves out thermal and zero-point expansion.", "The crystal's relaxation began in space group P2_1 with 22 atoms in the primitive cell, and ended within 0.03 Å of the higher symmetry of space group P2_1/m."]}, "run_times": {"this_property": ["r²SCAN+rVV10 single point with electric field gradients (22 atoms, 144 k-points): 21 s on 4 vCPUs (Intel Xeon).", "r²SCAN+rVV10 single point (22 atoms, 144 k-points): 14 s on 16 vCPUs (AMD EPYC).", "Together these used 5.1 vCPU-minutes."]}}